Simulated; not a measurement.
{"series": "Loss of Et from MCp2Et2 as a radical, in the gas", "what_changes": "the central atom, M", "about": "These values are gathered from the members' own records, and the series may have further members that aren't given here. A pair of members is compared in the methods that have both. The methods disagree on it if two put it in opposite orders, each by more than any stated margin, and it's otherwise too close to tell if one is within that margin. Signs are counted likewise. A percentage is null where the mean size is within the margin. Agreement between methods doesn't show that they're right.", "quantities": [{"quantity": "the reaction's enthalpy at 298 K, in kJ/mol", "methods_and_checks": ["Single points, in Gaussian bases, on PBE0-D3(BJ) structures, with shared vibrational and spin–orbit terms. CCSD(T) is in a triple-zeta basis, with MP2's correction to quadruple zeta. A member may never have been made. The check that follows covers only the members that are marked as within it. On 30 measured transition metals' bond enthalpies (nearly all to F, Cl or methyl, and none of them to Zr or Hf), ωB97M-V is off by a mean of 18 kJ/mol (4.8%), and passes the marks that were set beforehand."], "members": [{"member": "TiCp2Et2", "note": "It's within the check. ωB97M-V's reaction energy is 31 kJ/mol below CCSD(T)'s 194 (both electronic), so the main value is unsure.", "ωB97M-V": 148.5, "PBE0-D3(BJ)": 146.3, "r²SCAN-D4": 152.1, "ωB97M(2)": 176.6, "CCSD(T)": 179.4}, {"member": "ZrCp2Et2", "ωB97M-V": 224.0, "PBE0-D3(BJ)": 208.1, "r²SCAN-D4": 197.7, "ωB97M(2)": 227.7, "CCSD(T)": 226.4}], "agreement": {"margin": 4.0, "all methods": {"on_each_member's_sign": {"agree": 2, "disagree": 0}, "on_each_pair's_order": {"agree": 1, "disagree": 0}}, "PBE0-D3(BJ) against ωB97M-V": {"on_each_member's_sign": {"agree": 2, "disagree": 0}, "on_each_pair's_order": {"agree": 1, "disagree": 0}, "mean_difference": -9.05, "mean_absolute_difference_as_percent_of_the_mean_size": 4.9, "mean_absolute_difference_in_changes_between_members_as_percent_of_their_mean_size": 18.1}, "r²SCAN-D4 against ωB97M-V": {"on_each_member's_sign": {"agree": 2, "disagree": 0}, "on_each_pair's_order": {"agree": 1, "disagree": 0}, "mean_difference": -11.4, "mean_absolute_difference_as_percent_of_the_mean_size": 8.0, "mean_absolute_difference_in_changes_between_members_as_percent_of_their_mean_size": 39.6}, "ωB97M(2) against ωB97M-V": {"on_each_member's_sign": {"agree": 2, "disagree": 0}, "on_each_pair's_order": {"agree": 1, "disagree": 0}, "mean_difference": 15.9, "mean_absolute_difference_as_percent_of_the_mean_size": 8.5, "mean_absolute_difference_in_changes_between_members_as_percent_of_their_mean_size": 32.3}, "CCSD(T) against ωB97M-V": {"on_each_member's_sign": {"agree": 2, "disagree": 0}, "on_each_pair's_order": {"agree": 1, "disagree": 0}, "mean_difference": 16.7, "mean_absolute_difference_as_percent_of_the_mean_size": 8.9, "mean_absolute_difference_in_changes_between_members_as_percent_of_their_mean_size": 37.7}}}, {"quantity": "the length of the bond that breaks, in Å", "methods_and_checks": ["Relaxed in PBE0-D3(BJ), in the DFT code. On 33 measured gas-phase bond lengths, PBE0-D3(BJ) is off by a mean of 0.009 Å (0.5%), and passes the marks that were set beforehand."], "members": [{"member": "TiCp2Et2", "PBE0-D3(BJ)": 2.168}, {"member": "ZrCp2Et2", "PBE0-D3(BJ)": 2.277}]}]}